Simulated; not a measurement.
{"formula": "PdAu4In2", "space_group": "Cmmm", "property": "surface energy and work function", "of": {"face": "(1 1 0)", "terminations": ["Au, with AuIn at 1.40 Å beneath it as cut", "AuIn, with PdAu at 1.49 Å beneath it as cut"]}, "method": {"name": "r²SCAN on a slab", "program": "dft", "known_error": "In our r²SCAN tests, work functions were 0.2 eV too low on average and up to 0.7 (37 faces of 16 crystals), and five elements' mean surface energies within 21% of measurement; compounds' are untested."}, "notes": ["The surface stress is rough: in our test on one face of a metal, it went from 0.8 to 1.9 N/m with the mesh and the thickness.", "The cut breaks 17.1 Au–In (2.82 to 2.97 Å), 8.5 Au–Au (2.79 Å), 4.3 In–In (3.65 Å) and 4.3 Pd–Au (2.91 Å) bonds per nm², for the two new faces together.", "The slab's two sides differ, so its energy and stress are their means, and any pair of numbers is in the order of the terminations.", "The slab is bare and stoichiometric. A learned potential (PET-OMat) chose its cut and starting positions, from which r²SCAN relaxed it, with its middle held. A reconstruction may have been missed, and no other thickness was tried.", "The values leave out spin–orbit coupling."], "structure": {"cell": {"a": 7.721, "b": 8.688, "c": 4.032}, "sites": [["Pd", "2a", 0, 0, 0], ["Au", "4e", 0.25, 0.25, 0], ["Au", "4j", 0, 0.2531, 0.5], ["In", "4h", 0.2633, 0, 0.5]], "relaxed_in": "r²SCAN", "starting_structure": "a calculated one from the Alexandria database", "slab": {"atoms": 21, "thickness_A": 17.3, "surface_cell": {"a": 4.03, "b": 5.81, "gamma": 90.0}}}, "values": {"mean_surface_energy_J_per_m2": 0.9, "work_function_eV": [4.61, 4.28], "mean_tensile_surface_stress_averaged_over_directions_N_per_m": 1.0, "outer_atoms_move_out_from_slab_middle_A": [{"Au": -0.25}, {"Au": -0.06, "In": -0.02}]}, "ground_state": {"method": "r²SCAN", "program": "dft", "energy_above_hull_meV_per_atom": 19, "magnetic_order": "none"}, "notes_on_the_results": {"notes": ["Another cut of this face gives 0.87 J/m²."]}, "run_times": {"this_property": ["The learned potential PET-OMat, first guess at the structure, which DFT may not use (7 atoms): 10 s on 4 vCPUs (AMD EPYC).", "The learned potential PET-OMat, screening and relaxations of candidate slabs, 3 runs (at most 112 atoms): from 37 s (1 face) to 2.5 min (12 faces) on 16 vCPUs, summing to 4.0 min.", "r²SCAN relaxation in a fixed cell, 5 runs (cell with vacuum): from 43 s (21 atoms, 63 k-points, 5 steps) to 1.8 min (28 atoms, 45 k-points, 5 steps) on 16 vCPUs, summing to 6.3 min.", "r²SCAN single point, 10 runs: from 17 s (7 atoms, 1,470 k-points) to 91 s (56 atoms, 56 k-points, cell with vacuum) on 16 vCPUs (AMD EPYC), summing to 7.3 min.", "Together these used 4.7 vCPU-hours.", "These runs were for 5 cuts of its faces together."]}}